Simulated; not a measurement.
{"formula": "ScB4", "space_group": "P4/mbm", "property": "optical response and colour of a metal", "method": {"name": "r²SCAN", "program": "dft", "known_error": "In our tests on 21 metals, its reflectance near 633 nm missed the measured one by 4 percentage points in the median, but by 19 to 28 in copper, TiN and AuAl₂, and in an earlier test by 38 in VN."}, "notes": ["The spectrum is that of independent particles, without local fields or spin–orbit coupling. The free electrons' damping isn't calculated, but taken as 0.1 eV. The transitions between bands are smeared by 0.1 eV, and their lifetimes, which would smooth peaks and dips, are left out.", "A reflectance is a flat surface's at normal incidence, and the colour is that of its mirror reflection in daylight. They and ε are means over polarisations. The film is free-standing and has that mean ε, and the sunlight is AM1.5G. The sphere is far smaller than the wavelength, and a value for a range is a mean over photon energy. The dip is the lowest clear local minimum from 390 to 750 nm, and its place is only rough.", "The lowest plasmon is taken as the first energy at which ε₁ rises through zero with an ε₂ under 2, or under 5 if that zero is sharp. The strongest peak of energy loss can lie far higher. Over 8 eV ε₁ often grazes zero, so the plasmon can be many eV wide, and another zero could have counted. Its energy hasn't been tested against measurement."], "values": {"unscreened_plasma_energy_of_free_electrons_eV": 3.32, "least_unscreened_plasma_energy_over_polarisations_eV": 2.77, "polarisation_of_plasmon_and_onset": "along c", "lowest_plasmon_eV": 10.13, "interband_onset_eV": null, "reflectance_percent": {"450 nm": 35, "550 nm": 42, "633 nm": 37, "650 nm": 38}, "permittivity_at_633_nm": {"ε1": 4.7, "ε2": 10}, "dip_in_reflectance": {"wavelength_nm": 400, "reflectance_percent": 31}, "interband_ε2": {"0.5 eV": 51, "0.75 eV": 38, "1 eV": 23, "1.25 eV": 13, "1.5 eV": 9.0, "2 eV": 10, "3 eV": 7.7, "5 eV": 7.7}, "colour_CIELAB": {"L*": 70, "a*": -5, "b*": 6, "C*": 8}, "sunlight_absorbed_by_an_opaque_piece_percent": 51, "daylight_through_a_10_nm_film_percent": 37, "width_of_hyperbolic_range_eV": 0.0, "absorption_of_a_small_sphere_in_water_um2_per_um3": {"400 to 700 nm": 18, "700 to 1350 nm": 9.5}, "mean_interband_ε2_from_800_to_2500_nm": 26}, "structure": {"cell": {"a": 6.933, "c": 3.905}, "sites": [["Sc", "4g", 0.1791, 0.6791, 0], ["B", "4e", 0, 0, 0.2021], ["B", "4h", 0.4142, 0.9142, 0.5], ["B", "8j", 0.0378, 0.1783, 0.5]], "relaxed_in": "r²SCAN", "starting_structure": "a calculated one from the Alexandria database"}, "ground_state": {"method": "r²SCAN", "program": "dft", "energy_above_hull_meV_per_atom": 24, "magnetic_order": "none"}, "notes_on_the_results": {"notes": ["The free electrons' plasma energy is 3.32 eV (2.8 across c and 4.2 along c). The plasmon is given for light polarised along c, where the crystal conducts best. That polarisation's ε₁ first rises through zero at 1.92 eV, but with an ε₂ of 7.5 that is too damped to count as a plasmon. The lowest zero that is sharp, or has little loss, is the plasmon at 10.13 eV.", "Up to 8 eV, the mean ε₂ of the transitions between bands has local peaks of 12 at 2.2 eV and 11 at 4.0 eV. For light polarised along c, the ε₂ of the transitions between bands is already over 1 at 0.3 eV, the lowest energy that is looked at, so no onset is given. A clear window, in which it stays under 1 just above the plasmon, is looked for only where the plasmon lies under 5 eV.", "At 633 nm, depending on the polarisation, it reflects 39% across c and 35% along c, a contrast of 4 points.", "Between 0.5 and 5 eV, a small sphere of it in water absorbs with its most prominent peak at 1.59 eV, where its cross-section for each volume is 17 μm² per μm³ and ε is −4.2 + 5.9i for the polarisation that absorbs most. By 5 eV that cross-section has risen further, to 51. The sphere's plasmon needs ε₁ near −3.5 and a small ε₂.", "From 5.45 eV to 7.23 eV, ε₁ is negative for one polarisation and positive for another, and that is the widest of several such stretches. But to count as hyperbolic it has to be larger in size than ε₂ in both, and no such range is 0.05 eV wide. Within that stretch it comes nearest at 6.84 eV, where ε is 1.6 + 6.6i across c and −1.2 + 5.4i along c."]}, "run_times": {"this_property": ["r²SCAN single point with independent-particle optics (20 atoms, 350 k-points, 85 empty bands): 21 min on 4 vCPUs (AMD EPYC)."]}}